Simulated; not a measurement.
{"reaction": "TaO(OiPr)3 → Ta(O)H(OiPr)2 + Me2CO", "what": "β-Hydride elimination from OiPr in triisopropoxooxotantalum, in the gas", "ligands": {"OiPr": "isopropoxo"}, "about": "Each species is calculated as one uncharged molecule in vacuum, in its lowest form found, whatever its form in a real solid, liquid or vapour. Molecules are chosen to fill series, and some have never been made.", "series": ["β-Hydride elimination from OiPr in MO(OiPr)3, in the gas", "β-Hydride elimination from X in Ta(O)X3, in the gas", "β-Hydride elimination from OiPr in Ta(OiPr)3Z (Z doubly bound), in the gas"], "method": {"program": "The DFT code, in Gaussian basis sets, with all electrons and scalar relativity (X2C).", "structures": "Shapes, conformers and spins were searched with the learned potential OrbMol-v2. The lowest few of each spin were then relaxed in PBE0-D3(BJ), which also gave the harmonic vibrations. That used x2c-TZVPPall on C and H, and the energies' basis on other atoms.", "energies": "Single points on those structures, each with a search for lower electronic states, in x2c-TZVPPall (quadruple zeta from K on) with added diffuse functions, and with no counterpoise correction. Open shells are unrestricted, and so is a singlet where that lowers it. Each species has the spin that is lowest in ωB97M-V, which is the main method. ωB97M(2) is a double hybrid.", "CCSD(T)": "On restricted Hartree–Fock orbitals, in x2c-TZVPPall, plus MP2's change on going to x2c-QZVPPall with added diffuse functions. Hf to Hg instead have cc-pwCVTZ-PP and cc-pwCVQZ-PP, with core potentials. The valence is correlated, with any shells just under it, and the rest is frozen. It isn't extrapolated to a complete basis.", "thermal_terms": "An ideal gas at 1 bar, of rigid rotors with PBE0-D3(BJ)'s unscaled harmonic vibrations. The entropy of modes under about 100 cm⁻¹ is damped by Grimme's formula. Only one conformer counts, so entropies and free energies of floppy molecules are rough. All the methods share these terms, and the spin–orbit shift.", "charges_and_bond_orders": "Intrinsic charges and spin populations come from the DFT code's own form of intrinsic atomic orbitals, and bond orders are Wiberg–Mayer indices in similar orbitals.", "spin_orbit_coupling": "Its shift is that of self-consistent two-component PBE0, in a triple-zeta basis with spin–orbit core potentials on heavy atoms. A light degenerate radical has its first-order lowering instead, and a free F, Cl or Br atom has its hydride's shift plus that lowering (an atom's from the DFT code's built-in PBE atom)."}, "check_against_measurements": "This kind of step is unchecked, as the check had no such case. On 16 measured enthalpies of reductive elimination (of H2, CH4, SiH4 or a halogen, mostly from groups 13 and 14), ωB97M-V is off by a mean of 11 kJ/mol (3.7%), and passes the marks that were set beforehand.", "check_of_the_search": "Of 139 random reactions that were searched again, with 2.5 times the effort and other random starts, 0 of 263 species and 2 of 32 saddles came out over 4 kJ/mol lower. The largest fall in a barrier was 41 kJ/mol (13%). The reaction enthalpies moved by a mean of 0.1 kJ/mol (0.04%). That leaves out 1 whose repeat hadn't ended.", "products_less_reactants": {"enthalpy_at_298_K_kJ_per_mol": {"ωB97M-V": 198.5, "PBE0-D3(BJ)": 203.8, "r²SCAN-D4": 204.0, "ωB97M(2)": 202.0, "CCSD(T)": 208.7}, "agreement": "The 5 values agree on its sign. They span 10 kJ/mol, or 5% of ωB97M-V's.", "its_parts_kJ_per_mol": {"ωB97M-V electronic energy": 217.6, "spin–orbit shift": -0.5, "PBE0-D3(BJ) zero-point energy": -20.3, "heating to 298 K": 1.7}, "PBE0-D3(BJ)_entropy_at_298_K_J_per_mol_K": 200, "ωB97M-V_Gibbs_energy_at_1_bar_kJ_per_mol": {"298 K": 139, "500 K": 97, "700 K": 55}, "D3(BJ)_dispersion's_part_of_PBE0's_value_kJ_per_mol": 16.5}, "barrier": {"path": "One step, in the reactant's spin, in which a hydrogen moves from the ligand's β carbon to the centre, through a four-membered ring. No other mechanism was searched, and one may be faster.", "search": "It's the lowest found in 48 tries with the learned potential OrbMol-v2, refined in PBE0-D3(BJ). Only the potential's own saddle, which lies close by, was followed downhill to both sides.", "check_against_measurements": "This reaction counts as unchecked, as the check had too few cases like it. A check on 9 measured activation energies (of β-hydride elimination from alkyls of B, Al and Ga, and of the decay of SiH4, Si2H6 and GeH4) missed its marks, as only 5 gave a saddle in PBE0. With ωB97M-V added for such saddles, 9 of the same cases give one, and ωB97M-V is off by a mean of 10 kJ/mol (6.3%), and most on Si2H6, whose saddle lies under its products. Its changes between like molecules are 83% off, and too few are clear for a verdict.", "notes": ["In enthalpy the saddle lies below the separate products, so parting those takes more than this barrier."], "from_the_separate_reactants_to_the_saddle_without_tunnelling": {"enthalpy_at_298_K_kJ_per_mol": {"ωB97M-V": 179.8, "PBE0-D3(BJ)": 186.2, "r²SCAN-D4": 179.9, "ωB97M(2)": 182.0, "CCSD(T)": 189.6}, "agreement": "The 5 values agree on its sign. They span 10 kJ/mol, or 5% of ωB97M-V's.", "its_parts_kJ_per_mol": {"ωB97M-V electronic energy": 196.4, "spin–orbit shift": 0.0, "PBE0-D3(BJ) zero-point energy": -16.4, "heating to 298 K": -0.1}, "PBE0-D3(BJ)_entropy_at_298_K_J_per_mol_K": 11, "ωB97M-V_Gibbs_energy_at_1_bar_kJ_per_mol": {"298 K": 177, "500 K": 173, "700 K": 170}, "D3(BJ)_dispersion's_part_of_PBE0's_value_kJ_per_mol": 1.9}, "saddle_in_PBE0-D3(BJ)": {"imaginary_wavenumber_cm⁻¹": 148, "breaking": [{"bond": "C–H", "length_Å": 2.064, "order": 0.12}, {"bond": "Ta–O", "length_Å": 2.243, "order": 0.31}], "forming": [{"bond": "Ta–H", "length_Å": 1.847, "order": 0.6}], "moving_hydrogen's_intrinsic_charge_e": -0.34, "centre's_intrinsic_charge_e": 1.61, "atoms_Å": "Ta 0.000 0.000 0.000; O -1.056 -1.126 -0.765; C -1.873 -1.317 2.864; C -1.041 -0.054 2.950; C -0.303 0.061 4.268; O -0.100 -0.015 1.903; H -2.635 -1.332 3.645; H -1.236 -2.197 2.985; H -2.369 -1.388 1.894; H -1.703 0.815 2.836; H 0.294 0.973 4.294; H 0.367 -0.792 4.399; H -1.006 0.081 5.103; C 2.309 -1.321 -2.497; C 2.482 -1.593 -1.016; C 2.062 -2.998 -0.635; O 1.739 -0.657 -0.262; H 2.932 -1.998 -3.086; H 2.591 -0.294 -2.733; H 1.266 -1.471 -2.784; H 3.534 -1.443 -0.744; H 2.195 -3.160 0.435; H 1.009 -3.152 -0.883; H 2.660 -3.736 -1.175; C -0.914 3.620 -0.738; C -1.502 2.248 -0.737; C -2.294 1.829 -1.931; O -1.549 1.591 0.320; H -1.743 4.327 -0.618; H -0.225 3.746 0.094; H -0.423 3.843 -1.683; H 0.262 1.318 -1.268; H -2.535 0.771 -1.879; H -1.765 2.058 -2.855; H -3.220 2.417 -1.923"}}, "rates": {"method": "Transition-state theory for this one path, with no tunnelling or recrossing. It's capped where the step or its reverse would outrun the collisions of hard spheres 5 Å across. It's the forward rate alone, in the high-pressure limit, so a small molecule at a reactor's pressure can be far slower, and a surface far faster. The rates aren't checked against measurements, and an error of 10 kJ/mol changes one 8-fold at 300 °C. The methods share their entropies, whose error can be tenfold too, and isn't in the spread.", "200 °C": {"log10_of_the_rate_per_s": {"ωB97M-V": -6.2, "PBE0-D3(BJ)": -6.9, "r²SCAN-D4": -6.2, "ωB97M(2)": -6.4, "CCSD(T)": -7.3}, "spread_across_methods_in_powers_of_ten": 1.1, "in_ωB97M-V": {"set_by": "the saddle", "ΔH_kJ_per_mol": 180, "log10_of_the_prefactor_of_exp(−ΔH/RT)_per_s": 13.7}}, "300 °C": {"log10_of_the_rate_per_s": {"ωB97M-V": -2.6, "PBE0-D3(BJ)": -3.2, "r²SCAN-D4": -2.6, "ωB97M(2)": -2.8, "CCSD(T)": -3.5}, "spread_across_methods_in_powers_of_ten": 0.9, "in_ωB97M-V": {"set_by": "the saddle", "ΔH_kJ_per_mol": 180, "log10_of_the_prefactor_of_exp(−ΔH/RT)_per_s": 13.8}}, "400 °C": {"log10_of_the_rate_per_s": {"ωB97M-V": -0.1, "PBE0-D3(BJ)": -0.6, "r²SCAN-D4": -0.1, "ωB97M(2)": -0.3, "CCSD(T)": -0.8}, "spread_across_methods_in_powers_of_ten": 0.8, "in_ωB97M-V": {"set_by": "the saddle", "ΔH_kJ_per_mol": 180, "log10_of_the_prefactor_of_exp(−ΔH/RT)_per_s": 13.9}}}, "species": [{"species": "TaO(OiPr)3", "name": "triisopropoxooxotantalum", "formula": "C9H21O4Ta", "spin": "singlet", "starts_relaxed": {"by the learned potential": 52, "by DFT, until clearly higher": 2}, "in_PBE0-D3(BJ)": {"bonds_to_the_centre": [{"ligand": "O", "count": 1, "distances_Å": {"Ta–O": 1.727}, "bond_order": 1.86, "relaxed_force_constant_N_per_m": 815, "ligand's_intrinsic_charge_e": -0.7}, {"ligand": "OiPr", "count": 3, "distances_Å": {"Ta–O": 1.889}, "bond_order": 0.95, "relaxed_force_constant_N_per_m": 407, "ligand's_intrinsic_charge_e": -0.35}], "angles_degrees": {"O–Ta–O": [109, 110]}, "centre's_charge_e": {"intrinsic": 1.74, "Bader": 2.84}, "dipole_moment_D": 0.64, "highest_filled_level_eV": -7.97, "orbital_gap_eV": 7.73, "zero_point_energy_kJ_per_mol": 782.4, "entropy_at_298_K_J_per_mol_K": 595, "strongest_harmonic_infrared_bands_[cm⁻¹,km/mol]": [[557, 201], [1021, 500], [1164, 873], [3129, 137], [3133, 133]], "atoms_Å": "Ta 0.000 0.000 0.000; O -0.462 -1.296 -1.044; C -3.251 -0.862 1.407; C -1.970 -0.947 2.210; C -1.468 -2.371 2.344; O -0.972 -0.138 1.614; H -4.048 -1.429 1.891; H -3.094 -1.274 0.407; H -3.575 0.176 1.312; H -2.141 -0.529 3.208; H -0.539 -2.398 2.914; H -1.286 -2.797 1.354; H -2.205 -2.992 2.856; C 3.202 -0.857 -1.501; C 2.967 -0.926 -0.006; C 2.754 -2.345 0.479; O 1.853 -0.124 0.345; H 4.096 -1.419 -1.776; H 3.333 0.178 -1.821; H 2.349 -1.285 -2.034; H 3.827 -0.491 0.515; H 2.572 -2.360 1.555; H 1.894 -2.789 -0.029; H 3.632 -2.959 0.270; C -2.353 1.635 -2.243; C -0.926 2.116 -2.078; C -0.038 1.690 -3.229; O -0.393 1.637 -0.856; H -2.375 0.545 -2.313; H -2.963 1.944 -1.392; H -2.796 2.048 -3.151; H -0.919 3.209 -2.002; H 0.985 2.034 -3.072; H -0.401 2.107 -4.171; H -0.034 0.600 -3.315"}}, {"species": "Ta(O)H(OiPr)2", "name": "hydridodiisopropoxooxotantalum", "formula": "C6H15O3Ta", "spin": "singlet", "starts_relaxed": {"by the learned potential": 32, "by DFT, until clearly higher": 3}, "in_PBE0-D3(BJ)": {"bonds_to_the_centre": [{"ligand": "O", "count": 1, "distances_Å": {"Ta–O": 1.718}, "bond_order": 1.92, "relaxed_force_constant_N_per_m": 843, "ligand's_intrinsic_charge_e": -0.65}, {"ligand": "H", "count": 1, "distances_Å": {"Ta–H": 1.782}, "bond_order": 0.81, "relaxed_force_constant_N_per_m": 200, "ligand's_intrinsic_charge_e": -0.31}, {"ligand": "OiPr", "count": 2, "distances_Å": {"Ta–O": 1.873}, "bond_order": 1.02, "relaxed_force_constant_N_per_m": 433, "ligand's_intrinsic_charge_e": -0.31}], "angles_degrees": {"H–Ta–O": [105, 108], "O–Ta–O": [111, 114]}, "centre's_charge_e": {"intrinsic": 1.58, "Bader": 2.66}, "dipole_moment_D": 2.97, "highest_filled_level_eV": -8.36, "orbital_gap_eV": 7.59, "zero_point_energy_kJ_per_mol": 542.6, "entropy_at_298_K_J_per_mol_K": 500, "strongest_harmonic_infrared_bands_[cm⁻¹,km/mol]": [[988, 122], [1024, 286], [1161, 485], [1863, 204], [3042, 94]], "atoms_Å": "Ta 0.000 0.000 0.000; O 0.966 -0.778 -1.189; H -1.001 -1.299 0.696; C 3.081 1.859 0.763; C 2.417 0.921 1.750; C 3.133 -0.408 1.860; O 1.066 0.713 1.365; H 4.100 2.086 1.079; H 2.526 2.795 0.688; H 3.123 1.394 -0.225; H 2.378 1.399 2.735; H 2.624 -1.062 2.568; H 3.162 -0.902 0.886; H 4.158 -0.261 2.203; C -2.034 0.800 -2.977; C -1.463 1.847 -2.045; C -0.235 2.524 -2.616; O -1.140 1.255 -0.796; H -1.282 0.037 -3.190; H -2.904 0.320 -2.529; H -2.340 1.256 -3.920; H -2.227 2.602 -1.830; H 0.163 3.259 -1.913; H -0.480 3.037 -3.547; H 0.539 1.781 -2.825"}}, {"species": "Me2CO", "name": "acetone", "formula": "C3H6O", "smiles": "CC(C)=O", "spin": "singlet"}], "run_times": ["search over shapes, conformers and spins, with the learned potential OrbMol-v2, 3 runs (10 to 35 atoms): 17 to 684 s each on 4 vCPUs (AMD EPYC, Intel Xeon).", "PBE0-D3(BJ) relaxations and vibrations, in the DFT code, 2 runs (25 to 35 atoms): 414 to 750 s each on 16 vCPUs (AMD EPYC).", "single points in four functionals, with PBE0's charges and bond orders, in the DFT code, 3 runs (25 to 35 atoms): 157 to 276 s each on 16 vCPUs (AMD EPYC).", "PBE0-D3(BJ) relaxations and vibrations, in the DFT code (10 atoms): 15 s on 4 vCPUs (AMD EPYC).", "single points in four functionals, with PBE0's charges and bond orders, in the DFT code (10 atoms): 29 s on 4 vCPUs (AMD EPYC).", "PBE0 single points without and with spin–orbit coupling, in the DFT code, 2 runs (35 atoms): 38 to 39 s each on 16 vCPUs (AMD EPYC).", "CCSD(T) in a triple-zeta basis, and MP2 in a quadruple-zeta one, in the DFT code, 3 runs (25 to 35 atoms): 42 to 92 s each on one H200.", "PBE0 single points without and with spin–orbit coupling, in the DFT code (25 atoms): 26 s on 8 vCPUs (Intel Xeon).", "PBE0 single points without and with spin–orbit coupling, in the DFT code (10 atoms): 5 s on 4 vCPUs (AMD EPYC).", "CCSD(T) in a triple-zeta basis, and MP2 in a quadruple-zeta one, in the DFT code (10 atoms): 11 s on 8 vCPUs (AMD EPYC).", "search for the saddle point, with the learned potential OrbMol-v2 (35 atoms): 1,670 s on 4 vCPUs (AMD EPYC).", "PBE0-D3(BJ) saddle search and vibrations, in the DFT code (35 atoms): 473 s on 16 vCPUs (AMD EPYC)."]}